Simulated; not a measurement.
{"material": "amorphous Ge₄₄Si₁₆Se₄₀", "family": "infrared chalcogenide glasses", "design": {"base": "Ge", "second": "Si", "second_percent": 16, "third": "Se", "third_percent": 40, "fourth": null, "fourth_percent": 0}, "nominal_atomic_percent": {"Ge": 44.0, "Se": 40.0, "Si": 16.0}, "method": "One cell of this glass, which learned potentials quenched from the melt and DFT then relaxed. One cell's values scatter about the glass's. The melts were cooled under a load, which was chosen to bring six trial glasses near their measured densities. So fast a quench leaves more disorder than a real glass has, and the composition may really crystallise or unmix. VASP then calculated the cells in r²SCAN+rVV10 at one k-point, without spin. A cell counts as relaxed if no force is over 0.15 eV/Å. A learned potential proposes how the ions follow a strain or a field, and directions in which it slides are pinned. That can leave one cell's modulus a fifth too high. The moduli are Voigt's averages, an upper bound. Neighbours are counted within 0.4 Å of the sum of their covalent radii but not across four-membered rings, and their means are over the atoms. The mean bond length averages each kind of bond's median. The formation energy is from the elements' crystals and molecules, whose runs had their own cutoff and k-meshes, with no correction. The electrons' responses are plain r²SCAN's. The spectrum is of independent electrons on a finer mesh, with the empty bands raised by HSE06's shift. Tauc's line is fitted where α is 100,000 to 400,000 per cm. The index is at 1550 nm, from that spectrum alone. The index leaves out the defects' absorption, below the Tauc gap or under 0.25 eV in r²SCAN. A nearly gapless cell's index can be a fifth from the others'.", "check_against_measurements": {"summary": "Against measurements on chalcogenide films and glasses, this method's mean error, and its root-mean-square error in a change, were: density 3% low and 4% (32 cases, and 1 with no value); Young's modulus 14% low and 20% (32 cases); index 7% high and 11% (18 cases); dielectric constant κ 4% high and 24% (8 cases, and 2 with no value); Tauc gap 22% low and 29% (27 cases). Over amorphous materials of all sorts, they were 1% high and 2% for 50 bond lengths, and 1% high and 13% for 53 coordination numbers. Between like materials the Tauc gap did no better than predicting no change. There were too few cases to judge dielectric constant κ. No formation energy or thermal conductivity was compared.", "properties": {"density": {"bar": "met", "least_change_taken_as_resolved": "10%"}, "Young's modulus": {"bar": "missed, with an error in a change of 20%, against a bar of 13% and 44% for predicting no change", "least_change_taken_as_resolved": "22%"}, "refractive index": {"bar": "missed, with an error in a change of 11%, against a bar of 3.5% and 22% for predicting no change", "least_change_taken_as_resolved": "13%"}, "mean bond length": {"bar": "missed, with an error in a change of 2.7% among films, against a bar of 2% and 22% for predicting no change", "least_change_taken_as_resolved": "4%"}, "mean coordination number": {"bar": "missed, with an error in a change of 13% (15% among films), against a bar of 10% and 69% for predicting no change", "least_change_taken_as_resolved": "17%"}}, "failed": {"Tauc gap, between like materials": "an error in a change of 29%, against a bar of 9% and 24% for predicting no change"}}, "atoms_in_the_cell": {"Ge": 44, "Se": 40, "Si": 16}, "density_g_per_cm3": 4.456, "youngs_modulus_gpa": 42.172, "mean_coordination": 3.22, "mean_bond_length_angstrom": 2.421, "formation_energy_ev_per_atom": -0.102, "static_dielectric_constant": 15.364, "refractive_index": 3.506, "tauc_gap_ev": 1.048, "bulk_modulus_gpa": 30.472, "shear_modulus_gpa": 16.612, "electronic_dielectric_constant": 10.719, "hse06_gap_between_levels_at_gamma_ev": 1.025, "failures": [], "structure_from_the_learned_potential": {"cubic_cell_side_angstrom": 13.738, "positions_angstrom": {"Ge": [[5.498, 3.483, 8.535], [4.277, 5.648, 8.512], [11.502, 1.419, 10.766], [7.78, 12.91, 12.875], [9.804, 1.167, 7.431], [0.335, 11.901, 11.983], [0.594, 9.456, 11.668], [2.333, 8.587, 9.999], [0.723, 12.113, 0.693], [2.573, 1.399, 10.852], [3.657, 4.568, 4.764], [4.152, 12.099, 10.465], [1.155, 8.99, 7.804], [6.337, 6.979, 8.91], [10.682, 12.584, 6.904], [13.597, 5.825, 13.068], [9.124, 1.469, 9.923], [7.08, 3.233, 10.408], [5.866, 12.413, 6.38], [2.227, 10.97, 6.921], [5.52, 6.645, 12.067], [0.649, 8.035, 0.028], [3.067, 5.2, 0.454], [13.473, 2.329, 13.508], [10.01, 3.916, 13.074], [3.855, 1.695, 8.766], [6.42, 7.688, 0.564], [0.843, 12.595, 8.168], [0.798, 0.745, 1.231], [0.772, 2.86, 11.336], [11.944, 12.68, 10.947], [1.866, 12.891, 10.383], [1.337, 7.307, 6.034], [9.838, 9.226, 11.507], [4.599, 10.424, 7.328], [12.675, 3.497, 9.773], [3.722, 6.545, 6.27], [1.848, 4.883, 12.054], [8.513, 2.25, 3.777], [2.861, 9.746, 3.372], [12.288, 11.827, 8.687], [3.274, 6.353, 10.67], [9.966, 11.744, 11.99], [2.352, 5.45, 2.862]], "Se": [[13.599, 5.846, 7.4], [11.78, 5.142, 11.584], [10.988, 6.011, 4.76], [11.198, 1.621, 13.161], [13.207, 1.027, 3.281], [7.793, 1.062, 6.067], [6.281, 8.887, 10.463], [7.299, 7.8, 6.881], [10.876, 4.43, 1.59], [8.32, 12.885, 10.349], [8.605, 11.282, 6.343], [2.677, 10.8, 1.189], [8.515, 6.567, 0.899], [11.028, 8.936, 13.652], [0.358, 4.185, 3.136], [5.476, 4.549, 0.02], [9.496, 13.08, 2.956], [6.228, 2.099, 2.829], [4.804, 12.707, 12.7], [3.075, 7.654, 0.181], [11.148, 2.591, 6.019], [7.563, 5.674, 10.713], [5.703, 7.348, 2.885], [0.421, 0.928, 7.11], [6.333, 11.34, 3.569], [7.4, 9.896, 0.322], [3.722, 0.698, 5.037], [7.818, 4.535, 5.198], [12.278, 11.569, 1.469], [1.937, 3.734, 6.225], [1.767, 11.428, 4.629], [12.319, 8.513, 10.581], [7.801, 1.624, 13.547], [3.11, 1.627, 1.095], [12.185, 11.816, 5.21], [11.038, 8.817, 7.072], [9.575, 9.183, 3.442], [10.032, 5.443, 8.16], [13.444, 8.207, 2.288], [5.347, 13.553, 8.9]], "Si": [[4.373, 9.876, 9.636], [13.076, 4.3, 1.104], [5.201, 9.291, 3.907], [5.98, 2.56, 12.543], [1.542, 7.678, 3.536], [11.874, 12.909, 3.244], [9.955, 4.511, 6.098], [8.628, 11.18, 4.016], [5.203, 8.464, 6.114], [4.037, 1.157, 12.741], [5.04, 2.587, 4.685], [12.664, 9.486, 8.512], [6.543, 2.99, 6.41], [9.169, 8.732, 1.176], [2.531, 1.636, 6.766], [11.563, 6.629, 6.889]]}}, "structure_relaxed_by_dft": {"cubic_cell_side_angstrom": 13.636, "positions_angstrom": {"Ge": [[5.523, 3.441, 8.432], [4.278, 5.569, 8.475], [11.117, 1.406, 10.65], [7.924, 12.75, 13.149], [10.151, 1.497, 7.264], [0.324, 11.832, 11.888], [0.633, 9.393, 11.64], [2.373, 8.512, 10.008], [0.762, 12.002, 0.672], [2.561, 1.413, 10.766], [3.697, 4.548, 4.697], [4.226, 12.021, 10.499], [1.176, 8.967, 7.819], [6.386, 6.841, 8.838], [10.641, 12.635, 6.791], [13.44, 5.797, 12.958], [8.787, 1.181, 9.663], [7.039, 3.11, 10.353], [5.98, 12.403, 6.358], [2.229, 10.962, 6.89], [5.695, 6.57, 11.999], [0.641, 7.956, 0.095], [3.021, 5.1, 0.409], [13.321, 2.304, 13.358], [9.821, 3.889, 12.958], [3.845, 1.662, 8.674], [6.108, 7.793, 0.657], [0.827, 12.533, 8.143], [0.777, 0.722, 1.175], [0.685, 2.832, 11.168], [11.792, 12.628, 10.87], [1.926, 12.772, 10.317], [1.336, 7.288, 6.042], [9.84, 9.04, 11.422], [4.603, 10.463, 7.376], [12.423, 3.409, 9.65], [3.696, 6.499, 6.267], [1.776, 4.866, 11.886], [8.448, 2.179, 3.579], [2.857, 9.677, 3.371], [12.148, 11.756, 8.613], [3.36, 6.308, 10.683], [9.942, 11.538, 12.04], [2.337, 5.376, 2.806]], "Se": [[13.465, 5.78, 7.26], [11.622, 5.148, 11.45], [10.925, 6.243, 4.533], [11.025, 1.596, 13.085], [13.075, 0.985, 3.205], [7.954, 1.152, 6.021], [6.395, 8.799, 10.347], [7.236, 7.676, 6.756], [10.718, 4.455, 1.566], [8.096, 12.515, 10.614], [8.509, 11.229, 6.364], [2.781, 10.753, 1.213], [8.216, 6.526, 0.84], [10.928, 8.653, 0.009], [0.312, 4.157, 3.136], [5.433, 4.554, 0.167], [9.4, 12.981, 2.922], [6.071, 1.843, 2.792], [4.787, 12.668, 12.736], [3.054, 7.612, 0.223], [11.157, 2.66, 5.194], [7.753, 5.509, 10.449], [5.852, 7.345, 3.091], [0.346, 0.979, 7.106], [6.195, 11.355, 3.625], [7.329, 9.958, 0.412], [3.601, 0.668, 4.974], [7.729, 4.527, 4.875], [12.188, 11.43, 1.384], [1.958, 3.744, 6.176], [1.713, 11.354, 4.596], [12.288, 8.411, 10.552], [7.764, 1.745, 13.558], [3.046, 1.631, 1.19], [12.014, 11.584, 5.131], [10.841, 8.727, 7.164], [9.405, 9.118, 3.459], [9.951, 5.153, 7.791], [13.331, 8.198, 2.369], [5.442, 13.492, 8.946]], "Si": [[4.43, 9.81, 9.673], [12.917, 4.271, 1.094], [5.16, 9.254, 3.996], [5.913, 2.614, 12.533], [1.557, 7.609, 3.52], [11.77, 12.741, 3.186], [9.964, 4.494, 5.607], [8.494, 11.124, 4.029], [5.123, 8.461, 6.184], [3.973, 1.199, 12.717], [5.003, 2.493, 4.635], [12.548, 9.417, 8.488], [6.591, 2.99, 6.268], [9.006, 8.63, 1.182], [2.472, 1.625, 6.706], [11.427, 6.581, 6.734]]}}, "run_times": ["melt and quench on a learned NEP in LAMMPS, and an anneal on PET-MAD-S 1.6, 6 runs (100 atoms): 1,287 to 1,523 s each on 4 vCPUs (AMD EPYC).", "r²SCAN+rVV10 relaxation in VASP, 6 runs (100 atoms): 479 to 1,240 s each on 16 vCPUs (AMD EPYC).", "r²SCAN response to a field in VASP, 4 runs (100 atoms): 2,576 to 3,291 s each on 16 vCPUs (AMD EPYC).", "r²SCAN+rVV10 force constants in VASP, 4 runs (100 atoms): 429 to 514 s each on 16 vCPUs (AMD EPYC, Intel Xeon).", "r²SCAN+rVV10 elastic constants in VASP, 6 runs (100 atoms): 554 to 1,421 s each on 16 vCPUs (AMD EPYC, Intel Xeon).", "HSE06 levels in VASP, 4 runs (100 atoms): 154 to 161 s each on 16 vCPUs (AMD EPYC).", "r²SCAN optical spectrum in VASP, 4 runs (100 atoms): 303 to 621 s each on 16 vCPUs (AMD EPYC, Intel Xeon)."]}